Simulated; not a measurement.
{"formula": "Co3Al", "space_group": "Fm-3m", "property": "optical response and colour of a metal", "method": {"name": "r²SCAN", "program": "dft", "known_error": "In our tests on 21 metals, its reflectance near 633 nm missed the measured one by 4 percentage points in the median, but by 19 to 28 in copper, TiN and AuAl₂, and in an earlier test by 38 in VN."}, "notes": ["The spectrum is that of independent particles, without local fields or spin–orbit coupling. The free electrons' damping isn't calculated, but taken as 0.1 eV. The transitions between bands are smeared by 0.1 eV, and their lifetimes, which would smooth peaks and dips, are left out.", "A reflectance is a flat surface's at normal incidence, and the colour is that of its mirror reflection in daylight. They and ε are means over polarisations. The film is free-standing and has that mean ε, and the sunlight is AM1.5G. The sphere is far smaller than the wavelength, and a value for a range is a mean over photon energy.", "These are the figures of the magnetic order that is given, and can change much with that order. The plasma energy and colour can be far off if the moments are false. Its magnetic order, with its orbitals, has less symmetry than the structure, and so adds to any difference between polarisations. Domains, or warmth, would average that part out.", "The lowest plasmon is taken as the first energy at which ε₁ rises through zero with an ε₂ under 2, or under 5 if that zero is sharp. The strongest peak of energy loss can lie far higher. Over 8 eV ε₁ often grazes zero, so the plasmon can be many eV wide, and another zero could have counted. Its energy hasn't been tested against measurement.", "The remaining notes are on the crystal's structure and ground state.", "r²SCAN puts the magnetic metals Cr, Fe and Co too low in energy beside many of their compounds, so one that has been made can seem unstable, most of all where that element is among its competing phases.", "r²SCAN can give a metal moments that are too large, or that the real one lacks, and can choose the wrong order."], "caution": "The crystal's structure or ground state is in some doubt; see the notes after the results.", "values": {"unscreened_plasma_energy_of_free_electrons_eV": 6.88, "lowest_plasmon_eV": 17.44, "interband_onset_eV": null, "reflectance_percent": {"450 nm": 51, "550 nm": 63, "633 nm": 77, "650 nm": 77}, "permittivity_at_633_nm": {"ε1": -18, "ε2": 15}, "interband_ε2": {"0.5 eV": 14, "0.75 eV": 9.9, "1 eV": 24, "1.25 eV": 30, "1.5 eV": 24, "2 eV": 12, "3 eV": 9.8, "5 eV": 6.4}, "plasmonic_quality_−ε1/ε2_at_633_nm": 1.3, "colour_CIELAB": {"L*": 84, "a*": 6, "b*": 13, "C*": 14}, "sunlight_absorbed_by_an_opaque_piece_percent": 32, "daylight_through_a_10_nm_film_percent": 34, "absorption_of_a_small_sphere_in_water_um2_per_um3": {"400 to 700 nm": 21, "700 to 1350 nm": 4.4}, "mean_interband_ε2_from_800_to_2500_nm": 20}, "structure": {"cell": {"a": 5.656}, "sites": [["Co", "4a", 0, 0, 0], ["Co", "8c", 0.25, 0.25, 0.25], ["Al", "4b", 0.5, 0.5, 0.5]], "relaxed_in": "r²SCAN", "starting_structure": "a calculated one from the Open Quantum Materials Database"}, "ground_state": {"method": "r²SCAN", "program": "dft", "energy_above_hull_meV_per_atom": 43, "magnetic_order": "ferromagnetic"}, "notes_on_the_results": {"notes": ["The mean ε₁ first rises through zero at 4.20 eV, but with an ε₂ of 6.9 that is too damped to count as a plasmon. The lowest zero that is sharp, or has little loss, is the plasmon at 17.44 eV.", "Up to 8 eV, the mean ε₂ of the transitions between bands has local peaks of 34 at 1.2 eV and 32 at 1.6 eV. It is already over 1 at 0.3 eV, the lowest energy that is looked at, so no onset is given. A clear window, in which it stays under 1 just above the plasmon, is looked for only where the plasmon lies under 5 eV.", "The absorption of a small sphere of it in water has no strong, clear peak between 0.5 and 5 eV, but rises to 70 μm² per μm³ by 5 eV. The sphere's plasmon needs ε₁ near −3.5 and a small ε₂.", "From 6.83 eV to 6.89 eV, ε₁ is negative for one polarisation and positive for another. But to count as hyperbolic it has to be larger in size than ε₂ in both, and no such range is 0.05 eV wide. Within that stretch it comes nearest at 6.84 eV, where ε is −0.02 + 6.0i at 45° from a and 0.01 + 5.9i along c.", "The remaining notes are on the crystal's structure and ground state.", "The crystal's relaxation began in space group I4/mmm with 4 atoms in the primitive cell, and ended within 0.03 Å of the higher symmetry of space group Fm-3m.", "Learned potentials relaxed some other structures of this formula and put them higher, and DFT didn't calculate them, so one may still be lower."]}, "run_times": {"this_property": ["r²SCAN single point with independent-particle optics (4 atoms, 17×17×17 k-mesh, 62 bands, k·p interpolation between the k-points, spin-polarised): 2.4 min on 4 vCPUs (AMD EPYC)."]}}